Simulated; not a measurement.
{"formula": "Na2LiAlH6", "space_group": "Fm-3m", "property": "dielectric response", "method": {"name": "r²SCAN perturbation theory, at 0 K", "program": "dft", "known_error": "In our tests against measurements, in r²SCAN, electronic permittivities of main-group and closed-shell compounds were typically 4% too high (65 crystals)."}, "notes": ["The indices and the reflectance, at normal incidence, hold well below the gap and above the vibrations, and the polarisability is by Clausius and Mossotti's relation.", "Tensors have x along a and y in the plane of a and b, and a Born tensor is that of the atom at its site's listed position, with a row for each direction of the field.", "The listed frequencies are harmonic, at Γ and transverse, with each degenerate set given once, and a negative one is imaginary. Stability away from Γ wasn't calculated.", "The remaining notes are on the crystal's structure and ground state.", "The gap in r²SCAN is typically 20 to 30% too narrow, by our tests."], "caution": "Some of these results are doubtful; see the notes after them.", "structure": {"cell": {"a": 7.29}, "sites": [["Na", "8c", 0.25, 0.25, 0.25], ["Li", "4a", 0, 0, 0], ["Al", "4b", 0.5, 0.5, 0.5], ["H", "24e", 0.2617, 0, 0]], "relaxed_in": "r²SCAN", "starting_structure": "a calculated one from the Materials Project"}, "values": {"static_permittivity": null, "electronic_permittivity": 3.32, "ionic_permittivity": null, "refractive_index": 1.82, "principal_refractive_indices": [1.822, 1.822, 1.822], "birefringence": 0.0, "reflectance_below_the_gap": 0.085, "electronic_polarisability_Å3_per_formula_unit": 10.1, "static_permittivity_tensor": null, "electronic_permittivity_tensor": [[3.32, 0, 0], [0, 3.32, 0], [0, 0, 3.32]], "born_charges_e": [{"site": "Na", "mean": 1.08}, {"site": "Li", "mean": 1.05}, {"site": "Al", "mean": 2.04}, {"site": "H", "mean": -0.87, "tensor": [[-1.22, 0, 0], [0, -0.7, 0], [0, 0, -0.7]]}], "infrared_active_frequencies_cm-1": [174, 384, 740, 1471], "permittivity_that_each_adds": null, "other_optical_frequencies_cm-1": [-291, 143, 753, 978, 1327, 1702], "highest_polar_longitudinal_frequency_cm-1": 1591}, "ground_state": {"method": "r²SCAN", "program": "dft", "energy_above_hull_meV_per_atom": 0, "magnetic_order": "none"}, "notes_on_the_results": {"notes": ["The static permittivity is too unsure to count as a result. A vibration at Γ is imaginary, at 291i cm⁻¹, so in r²SCAN the crystal would distort, unless zero-point motion or heat holds it. The ions' response holds only at a minimum. Moving the atoms along the vibration at 291i cm⁻¹ would lower the space group to I4/m, R-3 or C2/m, or further, depending on how its components are combined. As calculated, the static permittivity would be 11.8.", "The lowest optical vibration's kinetic energy is 100% H, and the highest one's 100% H.", "The structure's symmetry forbids piezoelectricity."]}, "run_times": {"this_property": ["r²SCAN DFPT Γ-point phonons, permittivity and Born charges with their ground state (10 atoms, 5×5×5 k-mesh, further k-points of its own for the field's response): 23 s on 4 vCPUs (AMD EPYC)."]}}